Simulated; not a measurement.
{"formula": "LaScPd2", "space_group": "R-3m", "property": "optical response and colour of a metal", "method": {"name": "r²SCAN", "program": "dft", "known_error": "In our tests on 21 metals, its reflectance near 633 nm missed the measured one by 4 percentage points in the median, but by 19 to 28 in copper, TiN and AuAl₂, and in an earlier test by 38 in VN."}, "notes": ["The spectrum is that of independent particles, without local fields or spin–orbit coupling. The free electrons' damping isn't calculated, but taken as 0.1 eV. The transitions between bands are smeared by 0.1 eV, and their lifetimes, which would smooth peaks and dips, are left out.", "A reflectance is a flat surface's at normal incidence, and the colour is that of its mirror reflection in daylight. They and ε are means over polarisations. The film is free-standing and has that mean ε, and the sunlight is AM1.5G. The sphere is far smaller than the wavelength, and a value for a range is a mean over photon energy. The dip is the lowest clear local minimum from 390 to 750 nm, and its place is only rough.", "r²SCAN misplaces the f levels of La, so the transitions from or to them are unreliable.", "The lowest plasmon is taken as the first energy at which ε₁ rises through zero with an ε₂ under 2, or under 5 if that zero is sharp. The strongest peak of energy loss can lie far higher. Over 8 eV ε₁ often grazes zero, so the plasmon can be many eV wide, and another zero could have counted. Its energy hasn't been tested against measurement."], "values": {"unscreened_plasma_energy_of_free_electrons_eV": 3.94, "least_unscreened_plasma_energy_over_polarisations_eV": 3.3, "polarisation_of_plasmon_and_onset": "across c", "lowest_plasmon_eV": 10.66, "interband_onset_eV": null, "reflectance_percent": {"450 nm": 42, "550 nm": 50, "633 nm": 59, "650 nm": 59}, "permittivity_at_633_nm": {"ε1": -6.0, "ε2": 16}, "dip_in_reflectance": {"wavelength_nm": 480, "reflectance_percent": 40}, "interband_ε2": {"0.5 eV": 45, "0.75 eV": 32, "1 eV": 23, "1.25 eV": 22, "1.5 eV": 25, "2 eV": 15, "3 eV": 11, "5 eV": 8.1}, "plasmonic_quality_−ε1/ε2_at_633_nm": 0.37, "colour_CIELAB": {"L*": 76, "a*": 5, "b*": 9, "C*": 10}, "sunlight_absorbed_by_an_opaque_piece_percent": 44, "daylight_through_a_10_nm_film_percent": 35, "width_of_hyperbolic_range_eV": 0.0, "absorption_of_a_small_sphere_in_water_um2_per_um3": {"400 to 700 nm": 20, "700 to 1350 nm": 5.6}, "mean_interband_ε2_from_800_to_2500_nm": 28}, "structure": {"cell": {"a": 4.596, "c": 14.84}, "sites": [["La", "3a", 0, 0, 0], ["Sc", "3b", 0, 0, 0.5], ["Pd", "6c", 0, 0, 0.2146]], "relaxed_in": "r²SCAN", "starting_structure": "a calculated one from the Alexandria database"}, "ground_state": {"method": "r²SCAN", "program": "dft", "energy_above_hull_meV_per_atom": 79, "magnetic_order": "none"}, "notes_on_the_results": {"notes": ["The free electrons' plasma energy is 3.94 eV (4.2 across c and 3.3 along c). The plasmon is given for light polarised across c, where the crystal conducts best. That polarisation's ε₁ first rises through zero at 2.41 eV, but with an ε₂ of 8.9 that is too damped to count as a plasmon. The lowest zero that is sharp, or has little loss, is the plasmon at 10.66 eV.", "For light polarised across c, the ε₂ of the transitions between bands is already over 1 at 0.3 eV, the lowest energy that is looked at, so no onset is given. A clear window, in which it stays under 1 just above the plasmon, is looked for only where the plasmon lies under 5 eV.", "At 633 nm, depending on the polarisation, it reflects 58% across c and 61% along c, a contrast of 4 points by the unrounded values.", "The absorption of a small sphere of it in water has no strong, clear peak between 0.5 and 5 eV, but rises to 59 μm² per μm³ by 5 eV. The sphere's plasmon needs ε₁ near −3.5 and a small ε₂.", "From 0.56 eV to 1.68 eV, ε₁ is negative for one polarisation and positive for another, and that is the widest of several such stretches. But to count as hyperbolic it has to be larger in size than ε₂ in both, and no such range is 0.05 eV wide. Within that stretch it comes nearest at 1.04 eV, where ε is −14 + 23i across c and 13 + 21i along c."]}, "run_times": {"this_property": ["r²SCAN single point with independent-particle optics (4 atoms, 675 k-points, 84 bands, k·p interpolation between the k-points): 67 s on 4 vCPUs (Intel Xeon)."]}}